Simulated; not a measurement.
{"formula": "LaRh3P2", "space_group": "C2/m", "property": "orbital make-up of the electronic states", "method": {"name": "r²SCAN, with Löwdin's projections of the states", "program": "our DFT code", "known_error": "In our tests on 61 crystals, our DFT code and VASP agreed within 0.05 eV on a centre and 1 point on a share nine times in ten, but another choice of orbitals often changes a share by 10 to 60% of itself, and typically moves a centre by 0.1 eV, or by 0.3 for an early metal's d and 0.7 for a metal's p."}, "notes": ["Our DFT code projects the states on free atoms' orbitals, made orthogonal by Löwdin's method, and our own script averages over energy, so counts and shares are approximate.", "A shell's centre is the mean energy of the middle 80% of its filled states, over all its element's atoms, and its marks are the means around their 10% and 90% points. Its count includes its share of the bonds, so a formally empty shell has one too.", "Energies are from the Fermi level, and states are counted down to −12 eV, or −17 for La 5d and P 3p. A shell may have gaps between its marks, so its centre is a mean and needn't be a level. Weight in a distant band can pull a mark far out, and the centre too.", "Densities of states are of both spins, and are converged to about 5%, except beside narrow peaks and in dips. Those at the Fermi level are averaged over about 0.1 eV, so beside a steep edge they take in its tail.", "The rest of the states lies in shells that aren't named, such as most elements' outer s, or in no orbital, as between the atoms. Most metals' empty p shells aren't projected on, so their neighbours' counts and shares take in part of that weight.", "The d shell of La is wide enough to take in part of the neighbours' states, so its weight in the filled states and at the Fermi level can be too high.", "The f shell of La is empty in the free atom, so its count is mixed in from other states, and its weight in the filled states and at the Fermi level depends much on the projection."], "structure": {"cell": {"a": 16.008, "b": 3.929, "c": 9.744, "beta": 107.51}, "sites": [["La", "2a", 0, 0, 0], ["La", "4i", 0.1543, 0, 0.6961], ["Rh", "2d", 0, 0.5, 0.5], ["Rh", "4i", 0.0466, 0, 0.3311], ["Rh", "4i", 0.2236, 0, 0.3962], ["Rh", "4i", 0.3226, 0, 0.0448], ["Rh", "4i", 0.3682, 0, 0.7902], ["P", "4i", 0.1991, 0, 0.1308], ["P", "4i", 0.362, 0, 0.5522], ["P", "4i", 0.4654, 0, 0.2269]], "relaxed_in": "r²SCAN", "starting_structure": "a calculated one from the Alexandria database"}, "values": {"filled_shells": {"La 5d": {"electrons_per_atom": 2.2, "centre_eV": -3.25, "lower_mark_eV": null, "upper_mark_eV": -0.8}, "La 4f": {"electrons_per_atom": 0.2, "centre_eV": -2.23, "lower_mark_eV": -5.4, "upper_mark_eV": -0.4}, "Rh 4d": {"electrons_per_atom": 8.2, "centre_eV": -2.98, "lower_mark_eV": -5.6, "upper_mark_eV": -1.1}, "P 3p": {"electrons_per_atom": 3.5, "centre_eV": -4.73, "lower_mark_eV": -6.8, "upper_mark_eV": -1.4}}, "states_at_the_fermi_level_per_eV_per_atom": 0.33, "mean_states_per_eV_per_atom_in_ranges_from_the_fermi_level": {"−1.5 to 0 eV": 0.65, "−0.3 to 0 eV": 0.41, "0 to 0.3 eV": 0.4, "0 to 1.5 eV": 0.44}, "shares_at_the_fermi_level_percent": {"Rh 4d": 62, "P 3p": 17, "La 5d": 11, "La 4f": 2, "the rest": 7}, "states_at_the_fermi_level_per_eV_per_atom_of_its_element": {"La 5d": 0.22, "La 4f": 0.047, "Rh 4d": 0.41, "P 3p": 0.17}}, "ground_state": {"method": "r²SCAN", "program": "our DFT code", "energy_above_hull_meV_per_atom": 27, "magnetic_order": "none"}, "notes_on_the_results": {"notes": ["Part of La 5d lies far down, among the s bands, which pull its lower mark down to −9.0 eV, so that isn't given as a value.", "Within 1.5 eV of the Fermi level the density of states, per eV and atom and averaged over about 0.1 eV, is highest (1.37) at the lower end of that range. Within 1.5 eV of the Fermi level it is lowest (0.27) at +1.25 eV."]}, "run_times": {"this_property": ["Our DFT code, r²SCAN single point with density of states (18 atoms, 324 k-points, 2,023-point k-mesh for the density of states): 3.0 min on 16 vCPUs (AMD EPYC)."]}}